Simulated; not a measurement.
{"subject": "Segregation of N to the coincidence interface of Rh(111) with Ti(0001)", "series": ["Guests at the coincidence interface of Rh(111) with Ti(0001), in which the guest changes", "N at the interfaces of Rh (fcc), in which the other material or the faces that meet changes"], "method": "Plane-wave PAW r²SCAN, at a cutoff of 510 eV, with no spin–orbit coupling, zero-point energy or entropy. The periodic cell has 148 sites and one guest for every 1.00 nm² of the interface, 10.7 Å from its images. Its size is fixed, and its second interface, whose atoms are held, is 13.2 Å away across the Rh. The learned potential PET-MAD proposed forms at the interface from 72 starts. r²SCAN relaxed 7 of those forms, mostly the likeliest to be lowest. The perfect crystal, in a cell of 108 sites, was searched likewise. The starts had the guest both on sites and in holes, and an atom that it replaces goes to the perfect crystal. A guest beside a vacancy wasn't tried, and a large one may lie lower there. Nor was it tried on the sites of the Ti or inside that, where it may lie lower. Relaxations ran to 0.015 eV/Å, looser than the program's default, on 4 k-points with a Gaussian smearing of 0.25 eV. Each energy is a single point on 25 k-points, at a smearing of 0.15 eV, with a search for lower electronic states, extrapolated to no smearing. In those the program solves a few k-points and interpolates to the rest, which isn't its default, and the search's trials take a coarser mesh. The other cells' meshes are about as dense. The other methods are such single points on r²SCAN's lowest structures, scaled to their own volume of Rh: PBEsol (480 eV, lengths × 0.9943) and RPBE (480 eV, lengths × 1.0142). Neighbours are an element's atoms up to 1.25 times as far as its nearest. A Bader charge is left out where the program warned that the basins are ill-defined. A segregation energy is a form's energy less that of the guest's lowest form in the perfect crystal, so a negative one means that the interface binds it. Whether the guest would dissolve or precipitate isn't tested.", "known_errors": "In our tests on 6 cases at interfaces, twice the area moved the lowest segregation energy by 0.04 eV on average (8% of the mean size, and at most 0.11 eV), and the change in the work of separation by 0.07 eV on average (8% of the mean size, and at most 0.18 eV). Harder searches on other potentials found a form over 0.05 eV lower, in the bulk or at the interface, in none of 20 random cases, and on the faces in 4 of 20. None of those tests had a compound wire or SiO2. ", "lab_check": "Too few measurements could be compared to pass or fail our segregation energies at interfaces. Against the only one, a loosely measured enthalpy at Al's interface with Al₂O₃, r²SCAN bound the guest too weakly, by 57% of the measured size.", "clean_interface": {"method": "r²SCAN", "surface_cells_of_wire_and_partner": [16, 13], "angle_between_their_shortest_lattice_vectors_deg": 13.9, "wire_strain_percent": 0, "partner_principal_strains_percent": [1.6, 1.6], "wire_thickness_A": 13.2, "partner_thickness_A": 9.0, "wire_atoms_in_a_full_layer": 16, "wire_atoms_added_at_the_interface": 0, "wires_outer_layers": [{"atoms": 16, "spacing_from_the_partners_first_layer_A": 2.08}], "pairs_across_the_interface": {"Rh-Ti": {"shortest_A": 2.28, "within_3.62_A": {"pairs_per_nm2": 54.0, "mean_A": 2.86}}}, "work_of_separation_J_m2": 5.47, "work_of_parting_one_layer_within_the_wire_J_m2": 3.25, "found_by": "learned potentials' searches over translations and the number of the wire's atoms, with the lowest forms relaxed in r²SCAN. The orientation and termination were chosen, and the interface was kept sharp."}, "doubts": ["Some of these results are doubtful; see the notes after them."], "in_the_perfect_crystal": [{"form": "interstitial", "r²SCAN": {"nearest_site_of_the_clean_cell_A": 1.9, "guest_to_neighbours_A": {"Rh": [2.0, 2.0, 2.0, 2.0, 2.0, 2.0]}, "guest_Voronoi_volume_A3": 8.0, "largest_move_of_the_host_A": 0.1, "guest_Bader_charge_e": -0.91}}, {"form": "interstitial", "r²SCAN": {"nearest_site_of_the_clean_cell_A": 1.64, "guest_to_neighbours_A": {"Rh": [1.86, 1.86, 1.86, 1.86]}, "guest_Voronoi_volume_A3": 9.7, "largest_move_of_the_host_A": 0.22, "guest_Bader_charge_e": -0.8, "above_the_lowest_eV": 0.11}}], "at_the_interface": [{"form": "in place of Rh, 2.2 Å from the plane, towards the Ti", "such_places_per_nm2": 3.0, "note": "The guest or the wire has displaced an atom of the other material, so the interface is no longer sharp.", "r²SCAN": {"site_without_the_guest": {"neighbours": "1 Ti at a mean 2.34 Å and 9 Rh at a mean 2.71 Å", "Voronoi_volume_A3": 13.9}, "guest_off_that_site_A": 5.49, "guest_to_neighbours_A": {"Ti": [2.03, 2.04, 2.05, 2.06, 2.08, 2.09]}, "guest_Voronoi_volume_A3": 8.8, "largest_move_of_the_host_A": 2.16, "segregation_energy_eV": -5.38}}, {"form": "interstitial, 1.5 Å from the plane, towards the Ti", "such_places_per_nm2": 1.0, "r²SCAN": {"nearest_site_of_the_clean_cell_A": 1.74, "guest_to_neighbours_A": {"Ti": [1.88, 1.91, 1.91, 1.91]}, "guest_Voronoi_volume_A3": 10.8, "largest_move_of_the_host_A": 0.14, "segregation_energy_eV": -3.76}}, {"form": "interstitial, 1.5 Å from the plane, towards the Ti", "such_places_per_nm2": 3.0, "r²SCAN": {"nearest_site_of_the_clean_cell_A": 1.63, "guest_to_neighbours_A": {"Ti": [1.88, 1.89, 1.9, 1.95]}, "guest_Voronoi_volume_A3": 10.8, "largest_move_of_the_host_A": 0.29, "segregation_energy_eV": -3.53}}, {"form": "interstitial, 1.5 Å from the plane, towards the Ti", "such_places_per_nm2": 3.0, "r²SCAN": {"nearest_site_of_the_clean_cell_A": 1.5, "guest_to_neighbours_A": {"Ti": [1.88, 1.88, 1.89, 1.94]}, "guest_Voronoi_volume_A3": 10.7, "largest_move_of_the_host_A": 0.45, "segregation_energy_eV": -3.45}}, {"form": "interstitial, 1.3 Å from the plane, towards the Ti", "such_places_per_nm2": 3.0, "r²SCAN": {"nearest_site_of_the_clean_cell_A": 1.62, "guest_to_neighbours_A": {"Ti": [1.88, 1.91, 1.91, 2.01], "Rh": [2.39]}, "guest_Voronoi_volume_A3": 10.2, "largest_move_of_the_host_A": 0.26, "segregation_energy_eV": -3.38}}, {"form": "interstitial, 0.2 Å from the plane, towards the Ti", "such_places_per_nm2": 3.0, "r²SCAN": {"nearest_site_of_the_clean_cell_A": 1.68, "guest_to_neighbours_A": {"Ti": [1.93, 1.97, 1.99], "Rh": [2.1, 2.13, 2.28]}, "guest_Voronoi_volume_A3": 9.4, "largest_move_of_the_host_A": 0.26, "segregation_energy_eV": -2.08}}, {"form": "interstitial, 0.2 Å from the plane, towards the Ti", "such_places_per_nm2": 3.0, "r²SCAN": {"nearest_site_of_the_clean_cell_A": 1.85, "guest_to_neighbours_A": {"Ti": [1.96, 1.98, 2.02], "Rh": [2.02, 2.05, 2.14]}, "guest_Voronoi_volume_A3": 8.5, "largest_move_of_the_host_A": 0.18, "segregation_energy_eV": -1.95}}], "lowest_form": {"segregation_energy_eV": {"r²SCAN": -3.76, "PBEsol": -3.51, "RPBE": -3.49}, "agreement": "The methods agree on the sign. In r²SCAN, PBEsol and RPBE the interface binds the guest. They span 0.27 eV, or 7% of the largest."}, "cohesion": {"method": "The cell is parted between its two materials by 13 Å of vacuum, with a dipole correction, and relaxed. The change in the work of separation is the guest's energy on the faces less that in its lowest form at the interface (Rice and Wang's measure), so a positive one strengthens it and a negative one embrittles it. This is ideal brittle parting, with no plasticity, and it matters only as far as the guest gathers there. r²SCAN relaxed 3 of the potential's forms on the faces. The two materials stay joined at the cell's second interface.", "lab_check": "This sort missed its lab check, of the sign of a guest's effect on adhesion. With the guest in the lowest form that counted on either face, r²SCAN (in some cases r²SCAN+rVV10) had the right sign in 12 of 13 cases where it lowers a measured adhesion, and in 6 of 11 where it raises one (3 of 11 before we found values on oxides' faces unsound, and stopped counting them). With the guest kept on the wire's face those were 9 of 13 and 9 of 11. Most of the measurements are loose, and a bare face can be far more reactive than a real one.", "doubts": ["Some of these results are doubtful; see the notes after them."], "with_the_guest_on_the_face_of_the_wire": {"form": "added, 1.1 Å beyond the outermost plane of the face of Rh", "r²SCAN": {"guest_to_neighbours_A": {"Rh": [1.88, 1.88, 1.89]}, "largest_move_of_the_host_A": 0.11, "guest_Bader_charge_e": -0.72, "change_in_work_function_eV": 0.08, "segregation_energy_eV": -2.23}, "change_in_work_of_separation_eV_per_guest": {"r²SCAN": 1.53, "PBEsol": 1.29, "RPBE": 1.32}, "at_this_coverage": {"r²SCAN": {"J_m2": 0.24, "percent_of_the_clean_work": 4.5}}, "agreement": "The methods agree on the sign. In r²SCAN, PBEsol and RPBE it raises the work of this parting, which isn't the easiest. They span 0.24 eV, or 16% of the largest."}, "with_the_guest_on_the_face_of_the_other_material": {"form": "added, 0.4 Å beyond the outermost plane of the face of Ti", "r²SCAN": {"guest_to_neighbours_A": {"Ti": [1.89, 1.89, 1.89]}, "largest_move_of_the_host_A": 0.19, "change_in_work_function_eV": -0.05, "segregation_energy_eV": -4.79}, "change_in_work_of_separation_eV_per_guest": {"r²SCAN": -1.03, "PBEsol": -1.26, "RPBE": -1.09}, "at_this_coverage": {"r²SCAN": {"J_m2": -0.16, "percent_of_the_clean_work": -3.0}}, "agreement": "The methods agree on the sign. In r²SCAN, PBEsol and RPBE it lowers the work of separation of the interface. They span 0.23 eV, or 18% of the largest."}, "notes_on_the_results": {"doubts": ["In r²SCAN, PBEsol and RPBE, on the faces, the cell without the guest is magnetic, and the guest can change its moments.", "The clean Rh parts more easily within itself, so this isn't where the joint would break, and its own atoms may also gain by staying on the other face."]}}, "structure": {"about": "The lowest form at the interface, relaxed in r²SCAN, in Å, from the guest outwards. The interface is normal to z.", "cell": [[10.749, 0.0, 0.0], [-5.375, 9.309, 0.0], [-5.375, 3.103, 22.149]], "atoms": "N 0.00 0.00 0.00; Ti 0.00 0.00 1.88; Ti 1.79 -0.37 -0.55; Ti -1.22 -1.37 -0.55; Ti -0.58 1.74 -0.55; Rh 1.29 -0.82 -2.76; Rh -1.37 -0.70 -2.76; Rh 0.07 1.54 -2.76; Ti 2.10 -2.16 1.81; Ti -2.92 -0.74 1.81; Ti 0.82 2.90 1.81; Ti -3.37 0.91 -0.48; Ti 2.47 2.47 -0.48; Ti 0.89 -3.38 -0.48; Ti -0.86 -2.93 1.82; Ti 2.97 0.72 1.82; Ti -2.11 2.22 1.82; Rh -0.09 -3.10 -2.59; Rh 2.73 1.48 -2.58; Rh -2.65 1.63 -2.58; Ti 1.72 -0.47 4.10; Ti -1.27 -1.25 4.10; Ti -0.45 1.73 4.10; Ti 3.78 -2.58 -0.49; Ti 0.34 4.57 -0.49; Ti -4.13 -1.99 -0.49; Ti -2.10 -4.15 -0.51; Ti 4.64 0.26 -0.51; Ti -2.55 3.89 -0.51; Rh 3.96 -0.83 -2.56; Rh -2.71 -3.01 -2.56; Rh -1.26 3.86 -2.55; Rh 2.63 -3.16 -2.54; Rh -4.07 -0.69 -2.54; Rh 1.42 3.87 -2.54; Rh 0.00 0.00 -4.94; Ti 2.42 2.37 4.10; Ti 0.83 -3.28 4.10; Ti -3.26 0.92 4.10; Ti 4.97 -1.42 1.77; Ti -4.95 1.43 1.83; Rh -1.37 -2.31 -4.89; Rh 2.69 -0.03 -4.89; Rh -1.32 2.35 -4.89; Rh 1.33 -2.37 -4.89; Rh 1.38 2.35 -4.89; Rh -2.72 0.03 -4.89; Ti 3.72 -2.60 4.13; Ti 0.39 4.52 4.13; Ti -4.12 -1.92 4.13; Rh -5.37 1.59 -2.55; Rh -4.07 3.88 -2.55; Ti -2.52 3.84 4.13; Ti 4.12 -4.29 1.77; Ti -5.37 3.10 -0.43; Ti -4.14 4.31 1.82; Ti 0.00 0.00 6.33; Rh 5.37 -3.10 -2.52; Rh -0.02 -4.65 -4.84; Rh 4.03 2.32 -4.84; Rh -4.03 2.34 -4.84; Rh 4.03 -2.35 -4.84; Ti 2.07 -2.06 6.41; Ti 0.75 2.83 6.41; Ti -2.83 -0.76 6.41; Ti 2.98 0.65 6.39; Ti -0.93 -2.91 6.39; Ti -2.06 2.26 6.39; Rh 5.36 -0.01 -4.84; Rh -0.01 -1.56 -7.07; Rh 1.35 0.78 -7.07; Rh -1.35 0.79 -7.06; Rh 2.70 -4.66 -4.84; Ti -6.17 0.26 4.13; Ti -5.38 3.11 4.16; Rh 2.69 -1.56 -7.05; Rh -2.71 -1.54 -7.05; Rh 0.01 3.12 -7.05; Ti 7.03 -3.60 1.77; Ti -7.03 3.58 1.82; Ti -4.81 1.41 6.40; Rh -6.70 3.86 -2.55; Rh -1.35 -3.88 -7.04; Rh 4.03 0.78 -7.04; Rh -2.69 3.11 -7.04; Rh 1.34 -3.89 -7.04; Rh 2.70 3.11 -7.05; Rh -4.05 0.79 -7.05; Ti 5.05 -1.45 6.38; Ti -3.78 -3.65 6.38; Ti -1.27 5.10 6.38; Rh 1.32 -0.74 8.44; Rh -1.31 -0.77 8.44; Rh -0.02 1.52 8.44; Rh 6.70 -2.31 -4.84; Rh 5.39 -4.64 -4.84; Ti -4.19 4.45 6.40; Rh 5.36 -1.55 -7.03; Rh 4.03 -3.88 -7.03; Rh 0.10 -3.09 8.48; Rh 2.62 1.63 8.48; Rh -2.73 1.46 8.48; Rh 3.93 -0.77 8.44; Rh -2.64 -3.02 8.44; Rh -1.30 3.80 8.44; Rh 1.35 -0.78 -9.22; Rh -1.36 -0.77 -9.22; Rh 0.00 1.56 -9.22; Rh -5.38 3.11 -7.04; Rh 2.71 -3.20 8.44; Rh -4.13 -0.74 8.44; Rh 1.42 3.95 8.44; Rh -0.02 -3.11 -9.23; Rh 2.70 1.55 -9.23; Rh -2.69 1.58 -9.23; Ti -7.44 5.21 4.13; Rh 2.68 -3.10 -9.22; Rh 4.04 -0.78 -9.23; Rh -4.00 3.78 8.57; Ti -7.13 3.46 6.40; Rh -5.48 1.58 8.57; Rh 5.37 -3.10 8.42; Rh 6.72 -3.87 -7.03; Rh 8.06 -4.63 -4.84; Rh 1.33 -5.42 -9.24; Rh 5.38 1.56 -9.24; Rh 0.01 -1.55 10.73; Rh 1.33 0.79 10.73; Rh -1.35 0.77 10.73; Rh 5.37 -3.10 -9.22; Rh 2.68 -1.57 10.72; Rh -2.71 -1.54 10.72; Rh 0.02 3.12 10.72; Rh 4.03 -5.41 -9.23; Rh 6.71 -0.77 -9.22; Rh -2.66 3.08 10.76; Rh -4.07 0.77 10.75; Rh -6.65 3.96 8.57; Rh -1.33 5.42 10.72; Rh -5.40 -1.56 10.72; Rh -5.38 3.11 10.79; Rh 8.04 -3.11 -9.23; Rh 6.72 -5.43 -9.22; Rh -4.01 5.41 10.75; Rh -6.76 0.77 10.75; Rh -8.06 3.15 10.75; Rh -6.72 5.47 10.76; Rh 9.40 -5.44 -9.24; Rh -9.41 5.46 10.72"}, "notes_on_the_results": {"doubts": ["A form at the interface that relaxed about 1.6 eV lower isn't counted, since in it the materials mixed.", "In its lowest form at the interface the guest has slipped into or just under the first layer of the Ti, and deeper places there may be lower still."]}, "run_times": ["relaxations with the learned potential PET-MAD, which propose the guest's sites, 3 runs (108 to 148 atoms): 52 to 493 s each on 16 vCPUs (AMD EPYC, Intel Xeon).", "r²SCAN relaxation, 4 runs (108 to 109 atoms): 135 to 233 s each on 8 vCPUs (AMD EPYC).", "r²SCAN single point, with a search for lower electronic states, in the DFT code, 15 runs (108 to 149 atoms): 35 to 139 s each on one H200.", "PBEsol stresses of the perfect crystal, for its lattice, in the DFT code (1 atoms): 6 s on 16 vCPUs (AMD EPYC).", "PBEsol single point, with a search for lower electronic states, in the DFT code, 2 runs (108 to 109 atoms): 24 to 25 s each on one H100.", "RPBE stresses of the perfect crystal, for its lattice, in the DFT code (1 atoms): 5 s on 16 vCPUs (AMD EPYC).", "RPBE single point, with a search for lower electronic states, in the DFT code, 7 runs (108 to 149 atoms): 23 to 67 s each on one H200.", "r²SCAN relaxation, 9 runs (148 to 149 atoms): 206 to 538 s each on 16 vCPUs (AMD EPYC).", "r²SCAN single point, with a search for lower electronic states, in the DFT code, in which at least one calculation stopped for want of memory (148 atoms): 1,719 s on 16 vCPUs (AMD EPYC).", "r²SCAN relaxation, 6 runs (148 to 149 atoms): 14 to 55 s each on one H200.", "PBEsol single point, with a search for lower electronic states, in the DFT code, 5 runs (148 to 149 atoms): 44 to 64 s each on one H200.", "r²SCAN relaxation, in which at least one calculation stopped for want of memory: 1,367 s on 16 vCPUs (AMD EPYC)."]}